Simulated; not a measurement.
{"formula": "Ni3(O2)4", "space_group": "R-3", "property": "electric field gradients and quadrupole couplings", "method": {"name": "r²SCAN+U (U = 2.4 eV on Ni)", "program": "our DFT code", "known_error": "In our tests on 74 crystals, none a known magnet or with a U, 83 quadrupole couplings lay typically 10% from the measured ones, but small ones can be far off, and in four salts with nearly degenerate d orbitals Fe's Mössbauer splittings were mostly 1.6 to 3 times too large."}, "notes": ["The gradients are for atoms at rest. Vzz is the tensor's principal value of largest size. A coupling is the size of eQVzz/h, for the isotope's tabulated quadrupole moment Q (Stone, IAEA, INDC(NDS)-0833, 2021). A site's number counts its element's sites in the structure's order.", "The gradient at Ni is less sure than the known error says. In our repeats of gradients over 0.3 × 10²¹ V/m² that passed our other checks, our DFT code's and VASP's sizes differed by over a quarter at 17 of 48 sites of Ni and 12 of 44 of Ir, against 4% of all others.", "The remaining notes are on the crystal's structure and ground state.", "r²SCAN+U can choose the wrong magnetic order, or give one to a crystal that really has none."], "caution": "Some of these results are doubtful; see the notes after them.", "structure": {"cell": {"a": 6.67, "c": 8.052}, "sites": [["Ni", "9d", 0.5, 0, 0.5], ["O", "6c", 0, 0, 0.0902], ["O", "18f", 0.0491, 0.4352, 0.0258]], "relaxed_in": "r²SCAN+U (U = 2.4 eV on Ni)", "starting_structure": "a calculated one from the Open Quantum Materials Database"}, "values": {"sites": {"Ni": {"Vzz_1e21_V_per_m2": -1.46, "asymmetry": 0.18, "isotope": "61Ni", "quadrupole_coupling_size_MHz": 5.73, "highest_NQR_line_MHz": 2.88}, "O1": {"Vzz_1e21_V_per_m2": 26.9, "asymmetry": 0.07, "Vzz_axis": "along c (towards a neighbouring O)", "isotope": "17O", "quadrupole_coupling_size_MHz": 16.7, "highest_NQR_line_MHz": 5.0}, "O2": {"Vzz_1e21_V_per_m2": 24.9, "asymmetry": 0.21, "Vzz_axis": "towards a neighbouring O", "isotope": "17O", "quadrupole_coupling_size_MHz": 15.4, "highest_NQR_line_MHz": 4.58}}}, "ground_state": {"method": "r²SCAN+U", "program": "our DFT code", "energy_above_hull_meV_per_atom": 92, "magnetic_order": "ferrimagnetic"}, "notes_on_the_results": {"notes": ["By Löwdin's projections, O1's p orbital along the axis of Vzz holds 1.08 electrons, and the two across it 1.82 each on average; O2's p orbital along the axis of Vzz holds 1.10 electrons, and the two across it 1.75 each on average. These counts move charge from anions to cations, so they compare only between sites with like neighbours, and to about 0.03 electron. They can explain a change of tens of percent in a gradient, but no smaller one.", "At Ni, a coarser mesh of k-points may change the gradient by up to a quarter, or by 0.04 × 10²¹ V/m² where it is small.", "The gradients are those of the magnetic state, whose order, uneven filling of the orbitals or slight distortion can give a site a gradient or an asymmetry that the structure's symmetry forbids. Where it makes a site's atoms differ, the largest is given. Vzz runs from −1.46 to −0.85 at Ni. An NQR line leaves out the hyperfine field of that order, which would split it.", "The remaining notes are on the crystal's structure and ground state.", "In its magnetic order, a distortion strains the crystal by up to 0.2%, which is averaged out in the structure that is given.", "The electrons with a U may settle in several states, and this is the lowest that a search found in this cell.", "The crystal comes out as a metal with its U, which suits insulators: a U favours moments, and an order of charges or orbitals that would open a gap can be missed."]}, "run_times": {"this_property": ["Our DFT code, r²SCAN+U single point with electric field gradients, 2 runs (11 atoms, spin-polarised): 82 s (864 k-points) and 2.1 min (1,764 k-points) on 16 vCPUs.", "Our DFT code, r²SCAN+U single point (11 atoms, 864 k-points, spin-polarised): 1.7 min on 16 vCPUs (AMD EPYC).", "Together these used 82 vCPU-minutes."]}}